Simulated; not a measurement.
{"material": "TiAl₃ on Si(001)", "family": "metallic compounds on silicon and germanium", "design": {"semiconductor": "Si", "face": "(001)", "contact": "TiAl3"}, "name": "TiAl₃ on Si(001)", "semiconductor": "Si", "semiconductor_face": "(001)", "contact": "TiAl3", "contact_structure": "D0₂₂", "contact_space_group": "I4/mmm", "spin": "none, so any magnetic order is left out", "terminating_element": null, "segregated_element": null, "method": "Periodic cells of alternating semiconductor and contact, each with two interfaces and its own orientation of the contact, which takes the strain. The learned potential PET-MAD chose each cell's endings and arrangement. Our DFT code then relaxed all but the semiconductor's middle in r²SCAN (PAW, 480 eV). A barrier joins r²SCAN's Fermi level to the bulk's HSE06 band edges through the electrostatic potential in that middle, with spin–orbit coupling in the valence edge. It and the interface energy are means of the cell's two interfaces. The interface energy is against the bulk semiconductor and the strained contact, whose strain energy is the learned potential's, at the chemical potentials given, which are in the middle of any range that is left free, and against the pure element for any added atoms. That with no reservoir has each cell at the potentials that favour it least, of those that the two crystals allow. A relaxation has settled once its forces are under 0.12 eV/Å and the next step promises under 0.03 eV, or once they are under 0.35 eV/Å and two steps have gained under 0.03 eV.", "check_against_measurements": {"summary": "This method failed its comparison with measurements on such contacts. Against published barriers of 12 compound contacts on Si and Ge, half of them sputtered nitrides and most with one reading, it was 0.30 eV off (root mean square). The difference between two contacts was 0.36 eV off, which is worse than the 0.26 eV of predicting none, and had the right sign in only 7 of 18 pairs that differ by 0.2 eV or more. Three of the nitrides, including the worst miss, had an amorphous layer at the interface, which the calculation lacks, but it fails without them too. SiGe and interface energies are unchecked. So these values are this method's, and aren't known to be a real contact's.", "properties": {}}, "notes": ["with one cell, the barrier is that of the arrangement found, and another search could give a different one", "every interface is clean and at 0 K; the search lets the outer 3 to 4 Å of each crystal mix, which for a reactive metal can take up most or all of the contact, as that may be only 11 Å thick", "the search is short and can miss the lowest arrangement, and the barriers have no image lowering or band bending", "the k-mesh is shifted to leave out the zone's centre, so states at a band's very edge aren't sampled; a negative barrier means that the Fermi level lies in the band, and its size is rough", "VASP supplied the band edges' small steps from the k-mesh to the true extrema, and the spin–orbit shift"], "electron_barrier_eV": 0.19, "hole_barrier_eV": 0.93, "hse06_band_gap_eV": 1.12, "interface_energy_J_per_m2": 0.89, "interface_energy_with_no_reservoir_J_per_m2": 0.93, "values_are": "means over the cells", "cells_without_a_result": 0, "barrier_standard_error_eV": 0.14, "barrier_standard_error_is": "from the 0.14 eV by which such a contact's cells usually scatter", "chemical_potentials_against_the_elements_eV": {"Si": 0.0, "Ti": -0.87, "Al": -0.29}, "cells": [{"contact_face": "(001)", "contact_strains_percent": [0.6, 0.6], "area_angstrom2": 59.2, "formula": "Al44Si64Ti15", "electron_barrier_eV": 0.19, "hole_barrier_eV": 0.93, "interface_energy_J_per_m2": 0.89, "k_mesh": [4, 4, 1], "largest_force_eV_per_angstrom": 0.043, "relaxation_settled": true, "thickest_mixed_layer_angstrom": 0.0, "contact_atoms": 59, "contact_atoms_over_3.6_angstrom_from_the_semiconductors": 40, "structure_from_the_learned_potential": {"lattice_angstrom": [[7.693, 0.0, 0.0], [0.0, 7.693, 0.0], [-0.012, -1.941, 36.934]], "species": ["Al", "Al", "Al", "Al", "Ti", "Ti", "Ti", "Ti", "Al", "Al", "Al", "Al", "Al", "Al", "Al", "Al", "Ti", "Ti", "Si", "Si", "Si", "Si", "Si", "Si", "Si", "Si", "Si", "Si", "Si", "Si", "Si", "Si", "Si", "Si", "Si", "Si", "Si", "Si", "Si", "Si", "Si", "Si", "Si", "Si", "Si", "Si", "Si", "Si", "Si", "Si", "Si", "Si", "Si", "Si", "Si", "Si", "Si", "Si", "Si", "Si", "Si", "Si", "Si", "Si", "Si", "Si", "Si", "Si", "Si", "Si", "Si", "Si", "Si", "Si", "Si", "Si", "Si", "Si", "Si", "Si", "Si", "Si", "Ti", "Al", "Al", "Al", "Al", "Al", "Al", "Al", "Al", "Ti", "Ti", "Ti", "Ti", "Al", "Al", "Al", "Al", "Al", "Al", "Al", "Al", "Al", "Al", "Al", "Al", "Ti", "Ti", "Ti", "Ti", "Al", "Al", "Al", "Al", "Al", "Al", "Al", "Al", "Al", "Al", "Al", "Al"], "cartesian_positions_angstrom": [[3.838, 5.779, -14.358], [3.838, 1.932, -14.357], [0.015, 5.778, -14.358], [0.015, 1.932, -14.358], [1.927, 3.854, -14.218], [1.927, 7.7, -14.218], [5.775, 3.854, -14.155], [5.775, 7.7, -14.155], [5.774, 5.777, -12.337], [5.774, 1.93, -12.337], [1.926, 5.777, -12.294], [1.926, 1.93, -12.294], [3.756, 7.701, -12.189], [3.756, 3.855, -12.189], [0.096, 7.699, -12.185], [0.097, 3.853, -12.185], [5.771, 7.698, -10.452], [5.771, 3.851, -10.452], [3.82, 1.934, -10.346], [3.82, 5.78, -10.346], [0.032, 5.776, -10.344], [0.032, 1.929, -10.344], [1.928, 5.772, -8.894], [1.928, 1.925, -8.894], [5.78, 1.925, -8.765], [5.78, 5.771, -8.765], [1.925, 3.848, -7.543], [1.925, 7.695, -7.543], [5.771, 7.695, -7.404], [5.771, 3.848, -7.404], [3.804, 3.847, -6.124], [3.804, 0.0, -6.124], [0.045, 3.847, -6.124], [0.045, 0.001, -6.124], [3.846, 5.77, -4.76], [3.846, 1.923, -4.76], [0.0, 5.77, -4.76], [0.0, 1.923, -4.76], [5.77, 1.923, -3.4], [5.77, 5.77, -3.4], [1.923, 1.923, -3.4], [1.923, 5.77, -3.4], [5.77, 3.846, -2.04], [5.77, 7.693, -2.04], [1.923, 3.846, -2.04], [1.923, 7.693, -2.04], [0.0, 0.0, -0.68], [0.0, 3.846, -0.68], [3.846, 0.0, -0.68], [3.846, 3.846, -0.68], [0.0, 1.923, 0.68], [0.0, 5.77, 0.68], [3.846, 1.923, 0.68], [3.846, 5.77, 0.68], [1.923, 5.77, 2.04], [1.923, 1.923, 2.04], [5.77, 5.77, 2.04], [5.77, 1.923, 2.04], [1.923, 7.693, 3.4], [1.923, 3.846, 3.4], [5.77, 7.693, 3.4], [5.77, 3.846, 3.4], [3.846, 3.846, 4.76], [3.846, 0.0, 4.76], [0.0, 3.846, 4.76], [0.0, 0.0, 4.76], [3.812, 5.769, 6.114], [3.828, 1.923, 6.13], [7.721, 5.769, 6.115], [7.708, 1.923, 6.131], [5.766, 5.764, 7.419], [5.768, 1.92, 7.476], [1.922, 1.918, 7.507], [1.92, 5.765, 7.518], [5.765, 7.62, 8.824], [5.771, 3.91, 8.828], [1.922, 3.833, 8.862], [1.919, 7.694, 8.863], [0.001, -0.001, 10.283], [0.007, 3.828, 10.284], [3.833, 0.003, 10.285], [3.835, 3.833, 10.286], [5.761, 1.917, 10.349], [7.672, 5.761, 12.013], [3.85, 5.762, 12.014], [0.09, 1.912, 12.06], [3.737, 1.915, 12.062], [1.914, 3.893, 12.2], [1.914, 7.626, 12.2], [5.762, 7.653, 12.202], [5.761, 3.87, 12.203], [5.765, 1.915, 14.059], [5.764, 5.761, 14.07], [1.917, 1.914, 14.069], [1.918, 5.761, 14.109], [7.691, 7.676, 14.241], [7.691, 3.846, 14.241], [3.836, 7.677, 14.241], [3.836, 3.846, 14.242], [7.683, 5.762, 16.286], [7.685, 1.916, 16.28], [3.841, 5.763, 16.287], [3.839, 1.916, 16.28], [5.762, 3.836, 16.285], [5.762, 7.689, 16.285], [1.915, 3.84, 16.291], [1.915, 7.685, 16.291], [3.843, 7.687, 18.412], [3.843, 3.838, 18.412], [7.683, 7.687, 18.412], [7.683, 3.838, 18.412], [5.762, 5.762, 18.411], [5.762, 1.916, 18.413], [1.916, 5.762, 18.412], [1.916, 1.916, 18.407], [5.762, 7.685, 20.542], [5.762, 3.839, 20.542], [1.916, 7.686, 20.524], [1.916, 3.839, 20.524], [3.841, 5.761, 20.537], [3.84, 1.915, 20.536], [7.682, 5.762, 20.537], [7.682, 1.915, 20.536]]}, "structure_relaxed_in_r2scan": {"lattice_angstrom": [[7.693, 0.0, 0.0], [0.0, 7.693, 0.0], [-0.011, -1.935, 36.901]], "species": ["Al", "Al", "Al", "Al", "Ti", "Ti", "Ti", "Ti", "Al", "Al", "Al", "Al", "Al", "Al", "Al", "Al", "Ti", "Ti", "Si", "Si", "Si", "Si", "Si", "Si", "Si", "Si", "Si", "Si", "Si", "Si", "Si", "Si", "Si", "Si", "Si", "Si", "Si", "Si", "Si", "Si", "Si", "Si", "Si", "Si", "Si", "Si", "Si", "Si", "Si", "Si", "Si", "Si", "Si", "Si", "Si", "Si", "Si", "Si", "Si", "Si", "Si", "Si", "Si", "Si", "Si", "Si", "Si", "Si", "Si", "Si", "Si", "Si", "Si", "Si", "Si", "Si", "Si", "Si", "Si", "Si", "Si", "Si", "Ti", "Al", "Al", "Al", "Al", "Al", "Al", "Al", "Al", "Ti", "Ti", "Ti", "Ti", "Al", "Al", "Al", "Al", "Al", "Al", "Al", "Al", "Al", "Al", "Al", "Al", "Ti", "Ti", "Ti", "Ti", "Al", "Al", "Al", "Al", "Al", "Al", "Al", "Al", "Al", "Al", "Al", "Al"], "cartesian_positions_angstrom": [[3.831, 5.775, -14.355], [3.832, 1.928, -14.354], [0.022, 5.775, -14.355], [0.021, 1.928, -14.354], [1.927, 3.851, -14.211], [1.927, 7.699, -14.211], [5.772, 3.852, -14.158], [5.772, 7.698, -14.162], [5.773, 5.775, -12.34], [5.773, 1.928, -12.34], [1.926, 5.774, -12.297], [1.926, 1.929, -12.296], [3.765, 7.698, -12.19], [3.766, 3.852, -12.189], [0.087, 7.698, -12.19], [0.086, 3.852, -12.19], [5.773, 7.696, -10.429], [5.773, 3.852, -10.43], [3.841, 1.929, -10.355], [3.84, 5.774, -10.356], [0.011, 5.773, -10.357], [0.011, 1.928, -10.356], [1.925, 5.772, -8.915], [1.925, 1.926, -8.915], [5.771, 1.926, -8.751], [5.771, 5.773, -8.751], [1.924, 3.848, -7.544], [1.924, 7.695, -7.544], [5.77, 7.696, -7.423], [5.77, 3.849, -7.423], [3.804, 3.847, -6.124], [3.803, 0.0, -6.124], [0.043, 3.847, -6.125], [0.044, 0.0, -6.125], [3.846, 5.77, -4.76], [3.846, 1.923, -4.76], [0.0, 5.77, -4.76], [0.0, 1.923, -4.76], [5.77, 1.923, -3.4], [5.77, 5.77, -3.4], [1.923, 1.923, -3.4], [1.923, 5.77, -3.4], [5.77, 3.846, -2.04], [5.77, 7.693, -2.04], [1.923, 3.846, -2.04], [1.923, 7.693, -2.04], [0.0, 0.0, -0.68], [0.0, 3.846, -0.68], [3.846, 0.0, -0.68], [3.846, 3.846, -0.68], [0.0, 1.923, 0.68], [0.0, 5.77, 0.68], [3.846, 1.923, 0.68], [3.846, 5.77, 0.68], [1.923, 5.77, 2.04], [1.923, 1.923, 2.04], [5.77, 5.77, 2.04], [5.77, 1.923, 2.04], [1.923, 7.693, 3.4], [1.923, 3.846, 3.4], [5.77, 7.693, 3.4], [5.77, 3.846, 3.4], [3.846, 3.846, 4.76], [3.846, 0.0, 4.76], [0.0, 3.846, 4.76], [0.0, 0.0, 4.76], [3.811, 5.769, 6.117], [3.828, 1.923, 6.137], [7.724, 5.769, 6.117], [7.708, 1.923, 6.137], [5.767, 5.766, 7.428], [5.767, 1.921, 7.473], [1.921, 1.92, 7.518], [1.921, 5.766, 7.523], [5.766, 7.626, 8.825], [5.767, 3.907, 8.826], [1.919, 3.842, 8.886], [1.919, 7.691, 8.885], [0.008, -0.006, 10.318], [0.007, 3.841, 10.319], [3.829, -0.004, 10.318], [3.83, 3.842, 10.319], [5.765, 1.918, 10.358], [7.667, 5.763, 12.032], [3.861, 5.764, 12.032], [0.094, 1.916, 12.065], [3.74, 1.917, 12.065], [1.917, 3.904, 12.22], [1.917, 7.622, 12.22], [5.763, 7.663, 12.243], [5.763, 3.863, 12.244], [5.763, 1.916, 14.071], [5.763, 5.763, 14.077], [1.916, 1.918, 14.085], [1.916, 5.763, 14.122], [7.696, 7.677, 14.255], [7.696, 3.849, 14.256], [3.83, 7.677, 14.255], [3.83, 3.849, 14.255], [7.683, 5.763, 16.284], [7.692, 1.917, 16.29], [3.842, 5.763, 16.284], [3.833, 1.917, 16.29], [5.762, 3.829, 16.278], [5.762, 7.698, 16.277], [1.916, 3.844, 16.292], [1.916, 7.683, 16.291], [3.844, 7.687, 18.4], [3.844, 3.839, 18.4], [7.681, 7.687, 18.4], [7.682, 3.839, 18.4], [5.763, 5.763, 18.403], [5.762, 1.917, 18.404], [1.916, 5.763, 18.402], [1.916, 1.917, 18.398], [5.762, 7.687, 20.519], [5.762, 3.839, 20.519], [1.916, 7.687, 20.514], [1.916, 3.839, 20.514], [3.839, 5.763, 20.517], [3.84, 1.917, 20.517], [7.685, 5.763, 20.517], [7.685, 1.917, 20.517]]}}], "run_times": ["structure search with the learned potential PET-MAD, 2 runs (123 to 164 atoms): 447 to 1,011 s each on 16 vCPUs (AMD EPYC, Intel Xeon).", "r²SCAN relaxation in our DFT code (123 atoms): 55 s on 16 vCPUs (AMD EPYC).", "r²SCAN single point in our DFT code (123 atoms): 188 s on 16 vCPUs (AMD EPYC)."]}